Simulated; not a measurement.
{"formula": "BiScCr2O6", "space_group": "R3", "property": "magnetic ground state among collinear orders", "method": {"name": "r²SCAN+U (U = 1 eV on Cr)", "program": "dft", "known_error": "On oxides and halides with a U in our tests, it told rightly whether a magnet has a net moment or is an antiferromagnet in 158 of 184, missed measured ordered moments by 0.3 μB on average, and gave an order to 10 of 11 that really have none. Its competing phases and elements may have used one too. Put on one zero, their energies agreed within 0.13 meV per atom in nine of ten, but about one magnetic run in fifty ended in another state."}, "notes": ["The moments are spins alone, and a site's is that within a sphere whose radius is about 0.4 of its atom's shortest bond.", "A label such as Cr1 counts that element's sites, in the structure's order.", "The values with spin–orbit coupling rest on a further run, with no atom moved and the spins started along c. All the others leave it out.", "In our tests on oxides, the gap in r²SCAN with a U missed measured ones by 0.5 eV on average, and was about as often too wide as too narrow.", "With spin–orbit coupling a gap in r²SCAN+U is usually too narrow, so it needn't be nearer the real one than the gap without."], "caution": "Some of these results are doubtful; see the notes after them.", "structure": {"cell": {"a": 5.352, "c": 13.627}, "sites": [["Bi", "3a", 0, 0, 0], ["Sc", "3a", 0, 0, 0.4844], ["Cr", "3a", 0, 0, 0.2731], ["Cr", "3a", 0, 0, 0.7761], ["O", "9b", 0.0139, 0.6294, 0.5331], ["O", "9b", 0.0201, 0.4318, 0.0361]], "relaxed_in": "r²SCAN+U (U = 1 eV on Cr)", "starting_structure": "a calculated one from the Alexandria database"}, "values": {"magnetic_order": "antiferromagnetic", "kind_of_order_is_decided_in_this_method": true, "net_moment_μB_per_formula_unit": 0.0, "site_moments_μB": {"Cr1": [2.43, -2.43], "Cr2": [2.4, -2.4]}, "with_spin_orbit": {"sizes_of_spin_moments_μB": {"Cr": 2.42}}, "without_it_on_the_same_k_points": {"sizes_of_spin_moments_μB": {"Cr": 2.42}}, "list_of_orders": [{"order": "the ground state's order (spins opposed in none of the Cr1–Cr2 pairs at 3.81 Å and all at 3.87 Å)", "energy_meV_per_magnetic_atom": -15.1}, {"order": "spins opposed in all of the Cr1–Cr2 pairs at 3.81 Å and all at 3.87 Å", "energy_meV_per_magnetic_atom": -10.4}, {"order": "spins opposed in 1/3 of the Cr1–Cr2 pairs at 3.81 Å and 2/3 at 3.87 Å", "energy_meV_per_magnetic_atom": -7.7}, {"order": "spins opposed in 2/3 of the Cr1–Cr2 pairs at 3.81 Å and 2/3 at 3.87 Å", "energy_meV_per_magnetic_atom": -7.2}, {"order": "parallel spins", "energy_meV_per_magnetic_atom": 0}]}, "ground_state": {"method": "r²SCAN+U", "program": "dft", "energy_above_hull_meV_per_atom": 71}, "notes_on_the_results": {"notes": ["By their coarse meshes of k-points, the list's energies can be several meV off.", "Spins are parallel out to 3.81 Å, and opposed in all of the Cr1–Cr2 pairs at 3.86 Å and in none of the Cr1–Cr1 pairs at 5.35 Å. The spins form (001) layers 2.3 Å apart, two up and two down. The pairs that O bridges at over 140° are Cr–O–Cr at 3.81 Å (141°), all parallel; and Cr–O–Cr at 3.86 Å (153°), all opposed.", "This is the lowest state found from nine collinear starts. The list's distances and energies, per Cr, are from rougher runs with fewer k-points, on the structure relaxed from parallel spins. With the two compared states relaxed and with the full k-points, this state lies 16.6 meV per Cr below parallel spins. The list leaves out further states, from −3.5 up."]}}